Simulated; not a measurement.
{"formula": "Sr2AgO2Cl", "space_group": "R-3m", "property": "relaxed structure and formation energy", "method": {"name": "r²SCAN", "program": "dft", "known_error": "On oxides and halides in our tests, it missed measured formation enthalpies by 0.07 eV per atom and volumes by 1% on average. Its competing phases and elements may have used any of our builds. Put on one zero, their energies agreed within 0.13 meV per atom in nine of ten, but about one magnetic run in fifty ended in another state."}, "notes": ["A learned potential took the relaxation's first steps, and DFT finished it. No distortion of lower symmetry was looked for, except any that an order of spins or orbitals brings, so the crystal may be unstable against one.", "The hull is built from a list of measured and predicted phases of these elements, in the same method. Most of those were relaxed by a learned potential and then loosely by DFT, which in a few left the potential's cell as it was.", "In our tests the cohesive energies of 22 transition metals missed by 0.4 eV per atom on average, and a compound carries its elements' errors in proportion.", "Our list of phases has no other structure of this formula, so none was compared.", "r²SCAN puts Cu's and Ag's filled d levels too high, so such a compound's gap is typically 0.8 to 1.5 eV too narrow, and can close."], "structure": {"cell": {"a": 3.98, "c": 29.077}, "sites": [["Ag", "3a", 0, 0, 0], ["Sr", "6c", 0, 0, 0.2401], ["O", "6c", 0, 0, 0.07], ["Cl", "3b", 0, 0, 0.5]], "relaxed_in": "r²SCAN", "before_relaxation": {"source": "a calculated one, made by putting other elements into a structure from the Materials Project or the Crystallography Open Database and relaxing it with the learned potential PET-OMat", "space_group": "R-3m", "cell": {"a": 4.021, "c": 29.377}, "sites": [["Ag", "3a", 0, 0, 0], ["Sr", "6c", 0, 0, 0.2405], ["O", "6c", 0, 0, 0.0698], ["Cl", "3b", 0, 0, 0.5]]}}, "values": {"formation_energy_eV_per_atom": -2.286, "energy_above_hull_meV_per_atom": 0, "cohesive_energy_eV_per_atom": 4.53, "band_gap_eV": 3.28, "gap_is_direct": false, "least_direct_gap_eV": 3.54, "density_g_per_cm3": 4.38, "volume_Å3_per_atom": 22.16, "magnetic_order": "none", "dimensions_of_bonding": 3, "is_polar": false, "nearest_neighbours_Å": {"Ag–O": 2.04, "Sr–O": 2.4, "Sr–Cl": 3.14}, "neighbours": {"Ag": "2 O at 2.04 Å (180° apart)", "Sr": "3 O at 2.40 Å and 3 Cl at 3.14 Å [SrO₃Cl₃ octahedron, angles 79 to 112°]", "O": "1 Ag at 2.04 Å and 3 Sr at 2.40 Å", "Cl": "6 Sr at 3.14 Å"}, "shortest_distances_of_other_pairs_Å": {"Ag–Sr": 3.55, "Ag–Ag": 3.98, "Sr–Sr": 3.98}, "lowest_mixture_of_other_formulas": [{"formula": "Sr2AgO3", "space_group": "Immm", "share_of_atoms": 0.5, "formation_energy_eV_per_atom": -2.111, "structure_is_by_analogy": true}, {"formula": "Sr4OCl6", "space_group": "P6_3mc", "share_of_atoms": 0.306, "formation_energy_eV_per_atom": -2.928, "structure_is_from": "the Materials Project"}, {"formula": "SrO", "space_group": "Fm-3m", "share_of_atoms": 0.111, "formation_energy_eV_per_atom": -2.976, "structure_is_from": "the Materials Project"}, {"formula": "Ag", "share_of_atoms": 0.083}], "energy_above_that_mixture_meV_per_atom": -5}, "notes_on_the_results": {"notes": ["Through its 3 O and 3 Cl, Sr shares edges with 9 Sr, and corners with 3 Sr (Sr–Cl–Sr 180°). That count leaves out Ag.", "The formation energy is relative to fcc Ag, fcc Sr (ferromagnetic in r²SCAN, unlike the real metal; the moments lower that metal by about 8 meV per Sr atom), O₂ molecules and Cl₂ molecules.", "The relaxed crystal is itself among the listed phases, one built by analogy with a form of Sr₂CuO₂Cl.", "No moments survive from a start with parallel spins.", "The band gap is indirect, from the zone-boundary point k = (0.5, 0, 0.5) to Γ. The least direct gap lies at the zone-boundary point k = (0.5, 0, 0.5). Here k is in the reciprocal axes of the conventional cell."]}, "run_times": {"relaxation_and_ground_state": ["The learned potential PET-MAD, first guess at the structure, which DFT may not use (6 atoms): 10 s on 4 vCPUs (AMD EPYC).", "r²SCAN single point, 2 runs (6 atoms): 5 s (100 k-points, spin-polarised) and 5 s (392 k-points) on 4 vCPUs (AMD EPYC 9R45).", "r²SCAN relaxation (6 atoms, 100 k-points, 5 steps): 8 s on 4 vCPUs (Intel Xeon 6975P-C).", "r²SCAN single point with band energies, 3 runs (6 atoms, 100 k-points): from 5 s (bands at 59 k-points) to 11 s (bands at 35 k-points) on 4 vCPUs (Intel Xeon), summing to 22 s.", "Together these used 3.3 vCPU-minutes."]}}